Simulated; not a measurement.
{"formula": "MgV6O15", "space_group": "Cm", "property": "magnetic moments under pressure", "method": {"name": "r²SCAN+U (U = 1 eV on V), from cells of slightly less and more volume with the shape and atoms relaxed, at 0 K", "program": "dft", "known_error": "In our tests of r²SCAN on three strongly magnetic metals, the net moment's fall with pressure was within 12% of the measured one in two of them, but three times too small in YFe₂, and in 29 crystals whose d ln m/d ln V was 1 or more, another meta-GGA found no magnetic order in half, and typically differed by a factor of two in the rest."}, "notes": ["The remaining notes are on the crystal's structure and ground state.", "r²SCAN+U can choose the wrong magnetic order, or give one to a crystal that really has none.", "A U can give moments to a compound with one d electron that really has none, as it does the metal SrVO₃, and VO₂, whose ions really pair."], "caution": "Some of these results are doubtful; see the notes after them.", "values": {"log_moment_slope_with_log_volume": -0.01, "hydrostatic_bulk_modulus_GPa": 79.7}, "structure": {"cell": {"a": 15.398, "b": 3.565, "c": 10.127, "beta": 111.76}, "sites": [["Mg", "2a", 0.0072, 0, -0.0266], ["V", "2a", 0.0982, 0, 0.7084], ["V", "2a", 0.2767, 0, 0.0164], ["V", "2a", 0.326, 0, 0.7146], ["V", "2a", 0.6438, 0, 0.4896], ["V", "2a", 0.6914, 0, 0.1788], ["V", "2a", 0.857, 0, 0.4787], ["O", "2a", 0.0939, 0, 0.869], ["O", "2a", 0.1688, 0, 0.5525], ["O", "2a", 0.2269, 0, 0.173], ["O", "2a", 0.253, 0, 0.8305], ["O", "2a", 0.3499, 0, 0.534], ["O", "2a", 0.3876, 0, 0.0817], ["O", "2a", 0.4308, 0, 0.8463], ["O", "2a", 0.5419, 0, 0.3761], ["O", "2a", 0.5749, 0, 0.0913], ["O", "2a", 0.6204, 0, 0.6739], ["O", "2a", 0.7153, 0, 0.3812], ["O", "2a", 0.7427, 0, 0.028], ["O", "2a", 0.805, 0, 0.6693], ["O", "2a", 0.8654, 0, 0.3277], ["O", "2a", 0.9847, 0, 0.6005]], "relaxed_in": "r²SCAN+U (U = 1 eV on V)", "starting_structure": "a calculated one from the Materials Project"}, "ground_state": {"method": "r²SCAN+U", "program": "dft", "energy_above_hull_meV_per_atom": 51, "magnetic_order": "ferromagnetic", "kind_of_order_is_decided_in_this_method": false}, "notes_on_the_results": {"notes": ["With 2% less and more volume (steps of 0.02 in ln V), and the shape and atoms relaxed, in the same magnetic order, the pressure changes by +1.70 and −1.48 GPa, which is a bulk modulus of 79.7 GPa. Each 1% of volume changes a by 0.67%, b by 0.07% and c by 0.33%, and the angles too.", "The integral of the spin density's size, which is 0.14 μB per atom, changes by +0.01% when squeezed and by −0.04% when stretched, so d ln m/d ln V is −0.01. The net moment doesn't change.", "Its elastic constants didn't settle whether the structure is mechanically stable, and these results are for it with its symmetry kept.", "The remaining notes are on the crystal's structure and ground state.", "The magnetic order is undecided, since the lowest states are too close to rank with confidence.", "The ground state's Fermi level lies about 0.9 eV above a gap of about 0.9 eV, with 2 electrons between them for every 22 atoms.", "The crystal comes out as a metal with its U, which suits insulators: a U favours moments, and an order of charges or orbitals that would open a gap can be missed."]}, "run_times": {"this_property": ["r²SCAN+U relaxation in a fixed cell, 9 runs (22 atoms, 400 k-points, spin-polarised): from 3.0 min (5 steps) to 4.9 min (7 steps) on 16 vCPUs (AMD EPYC), summing to 36 min."]}}